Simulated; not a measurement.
{"formula": "La5AgGa4", "space_group": "P4/mmm", "property": "plasma frequency and Fermi velocity", "method": {"name": "r²SCAN", "program": "The DFT code and BoltzTraP2 26.3.1", "known_error": "In our tests on 28 metals, its plasma frequencies missed the measured ones by 13% in the median and were mostly too high, most of all in the magnets Fe and FeSn, at 1.7 and 2.6 times the measured."}, "notes": ["BoltzTraP2 interpolated the bands from 546 irreducible k-points. The sums over the Fermi surface are at 300 K, without spin–orbit coupling. The plasma frequency is Drude's, unscreened. All electrons are taken to have one mean free path λ, which isn't calculated. Correlations that make electrons heavier are left out."], "values": {"plasma_frequency_eV": 2.89, "rms_fermi_velocity_1e5_m_per_s": 3.92, "resistivity_times_mean_free_path_1e-16_ohm_m2": 26.9, "lowest_plasma_frequency_eV": 2.01, "highest_plasma_frequency_eV": 3.25, "resistivity_times_mean_free_path_along_best_axis_1e-16_ohm_m2": 21.3, "resistivity_times_mean_free_path_along_worst_axis_1e-16_ohm_m2": 57.5}, "structure": {"cell": {"a": 3.747, "c": 19.231}, "sites": [["La", "1a", 0, 0, 0], ["La", "2g", 0, 0, 0.1977], ["La", "2g", 0, 0, 0.394], ["Ag", "1d", 0.5, 0.5, 0.5], ["Ga", "2h", 0.5, 0.5, 0.0985], ["Ga", "2h", 0.5, 0.5, 0.2994]], "relaxed_in": "r²SCAN", "starting_structure": "a calculated one from the Alexandria database"}, "ground_state": {"method": "r²SCAN", "program": "dft", "energy_above_hull_meV_per_atom": 52, "magnetic_order": "none"}, "notes_on_the_results": {"notes": ["The plasma frequency is 3.25 eV in the ab plane and 2.01 along c, with a root mean square of 2.89. On their own k-mesh, these sums have 0.56 states per eV and atom at the Fermi level.", "The resistivity times λ is 21.3 × 10⁻¹⁶ Ω m² in the ab plane and 57.5 along c, with a harmonic mean of 26.9."]}, "run_times": {"this_property": ["r²SCAN single point with band energies (10 atoms, 162 k-points, bands at 45 k-points): 22 s on 4 vCPUs (AMD EPYC).", "r²SCAN single point with band energies, 6 runs (10 atoms, 162 k-points): from 13 s (bands at 100 k-points) to 32 s (bands at 320 k-points) on 16 vCPUs (AMD EPYC), summing to 2.4 min.", "BoltzTraP2, band interpolation and Boltzmann transport, 4 runs (10 atoms): from 6 s (10 bands, 45 irreducible k-points) to 8 s (10 bands, 546 irreducible k-points) on 4 vCPUs (AMD EPYC), summing to 27 s.", "Together these used 41 vCPU-minutes."]}}